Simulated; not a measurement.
{"formula": "Cs2Li2SiTe4", "space_group": "P-1", "property": "relaxed structure and formation energy", "method": {"name": "r²SCAN+rVV10", "program": "dft"}, "notes": ["A learned potential took the relaxation's first steps, and DFT finished it. No distortion of lower symmetry was looked for, except any that an order of spins or orbitals brings, so the crystal may be unstable against one.", "The values with spin–orbit coupling rest on a further run, with no atom moved. All the others leave it out.", "The hull is built from a list of measured and predicted phases of these elements, in the same method. Most of those were relaxed by a learned potential and then loosely by DFT, which in a few left the potential's cell as it was.", "A label such as Cs1 counts that element's sites, in the structure's order.", "The formation energy is relative to bcc Cs, bcc Li, diamond Si and trigonal Te.", "Our list of phases has no other structure of this formula, so none was compared.", "The gap in r²SCAN+rVV10 is typically 20 to 30% too narrow, by our tests."], "structure": {"cell": {"a": 7.513, "b": 7.626, "c": 11.666, "alpha": 75.34, "beta": 88.75, "gamma": 87.01}, "sites": [["Cs", "2i", 0.1521, 0.4712, 0.2723], ["Cs", "2i", 0.3008, 0.2384, 0.929], ["Li", "2i", 0.1923, 0.9336, 0.4611], ["Li", "2i", 0.4591, 0.2698, 0.5858], ["Si", "2i", 0.3246, 0.8638, 0.739], ["Te", "2i", 0.1307, 0.1339, 0.6239], ["Te", "2i", 0.1956, 0.7329, 0.9368], ["Te", "2i", 0.3387, 0.6252, 0.6192], ["Te", "2i", 0.3734, 0.0108, 0.2499]], "relaxed_in": "r²SCAN+rVV10", "before_relaxation": {"source": "a guess, made by putting other elements into another crystal's structure, and relaxing or resizing it with learned potentials", "space_group": "P-1", "cell": {"a": 7.609, "b": 7.698, "c": 11.839, "alpha": 75.6, "beta": 88.1, "gamma": 87.4}, "sites": [["Cs", "2i", 0.1478, 0.4657, 0.2769], ["Cs", "2i", 0.2973, 0.2269, 0.9333], ["Li", "2i", 0.1955, 0.9318, 0.4589], ["Li", "2i", 0.4519, 0.2711, 0.5889], ["Si", "2i", 0.3202, 0.86, 0.7362], ["Te", "2i", 0.1282, 0.1249, 0.6253], ["Te", "2i", 0.1899, 0.7237, 0.9303], ["Te", "2i", 0.3414, 0.6274, 0.614], ["Te", "2i", 0.3828, 0.0112, 0.2516]]}}, "values": {"formation_energy_eV_per_atom": -0.961, "energy_above_hull_meV_per_atom": 0, "cohesive_energy_eV_per_atom": 3.14, "band_gap_eV": 1.8, "gap_is_direct": false, "least_direct_gap_eV": 1.88, "density_g_per_cm3": 4.21, "volume_Å3_per_atom": 35.87, "magnetic_order": "none", "formation_energy_with_spin_orbit_eV_per_atom": -0.955, "band_gap_with_spin_orbit_eV": 1.73, "least_direct_gap_with_spin_orbit_eV": 1.73, "dimensions_of_bonding": 3, "is_polar": false, "nearest_neighbours_Å": {"Si–Te": 2.47, "Li–Te": 2.71, "Cs–Te": 3.75}, "neighbours": {"Cs1": "8 Te at 3.87 to 4.46 Å, 3 Li (1 at 4.13, 1 at 4.20 and 1 at 4.27 Å) and 1 Cs at 4.35 Å [1 more Te at 4.75 Å]", "Cs2": "8 Te at 3.75 to 4.16 Å, 1 Si at 4.03 Å and 1 Li at 4.10 Å", "Li1": "4 Te at 2.73 to 2.79 Å [LiTe₄ tetrahedron, angles 96 to 131°]", "Li2": "4 Te at 2.71 to 2.93 Å [LiTe₄, with angles of 94 to 131°]", "Si": "4 Te (1 at 2.47, 1 at 2.53 and 2 at 2.56 Å) [SiTe₄ tetrahedron, angles 105 to 112°]", "Te1 and Te3": "1 Si at 2.56 Å, 3 Li at 2.71 to 2.93 Å and 3 Cs at 3.92 to 4.26 Å", "Te2": "1 Si at 2.47 Å and 6 Cs at 3.84 to 4.22 Å", "Te4": "1 Si at 2.53 Å, 2 Li at 2.73 and 2.75 Å and 4 Cs (3 at 3.75 to 3.91 and 1 at 4.46 Å)"}, "shortest_distances_of_other_pairs_Å": {"Li–Li": 3.08, "Li–Si": 3.32}, "lowest_mixture_of_other_formulas": [{"formula": "Cs2SiTe3", "space_group": "C2/m", "share_of_atoms": 0.667, "formation_energy_eV_per_atom": -0.845, "structure_is_by_analogy": true}, {"formula": "Li2Te", "space_group": "Fm-3m", "share_of_atoms": 0.333, "formation_energy_eV_per_atom": -1.178, "structure_is_from": "the Materials Project"}], "energy_above_that_mixture_meV_per_atom": -5}, "notes_on_the_results": {"notes": ["Through its 4 Te, each Li shares edges with 2 Li and 1 Si, and corners with 3 Li (Li–Te–Li 92 to 150°) and 2 Si. Through its 4 Te, Si shares edges with 2 Li, and corners with 4 Li. That count leaves out Cs.", "No moments survive from a start with parallel spins.", "The band gap is indirect, from the zone-boundary point k = (0.5, 0, 0) to Γ. The least direct gap lies at Γ. Here k is in the reciprocal axes of the conventional cell."], "on_the_method": {"known_error": "On compounds with a large volume per atom in our tests, it missed measured formation enthalpies by 0.06 eV per atom and volumes by 1.7% on average. Its competing phases and elements may have used any of our builds. Put on one zero, their energies agreed within 0.13 meV per atom in nine of ten, but about one magnetic run in fifty ended in another state."}}, "run_times": {"relaxation_and_ground_state": ["The learned potential PET-MAD, first guess at the structure, which DFT may not use (18 atoms): 15 s on 4 vCPUs (AMD EPYC).", "r²SCAN+rVV10 single point (18 atoms, 18 k-points, spin-polarised): 26 s on 16 vCPUs (Intel Xeon).", "r²SCAN+rVV10 single point (18 atoms, 12 k-points): 43 s on 4 vCPUs (Intel Xeon).", "r²SCAN+rVV10 relaxation, 2 runs (18 atoms): 20 s (72 k-points, 2 steps) and 25 s (18 k-points, 9 steps) on 16 vCPUs (Intel Xeon).", "r²SCAN+rVV10 single point with band energies, 3 runs (18 atoms, 18 k-points): from 11 s (bands at 15 k-points) to 54 s (bands at 95 k-points) on 16 vCPUs (Intel Xeon), summing to 91 s.", "r²SCAN+rVV10+SOC single point with band energies (18 atoms, 12 k-points, bands at 12 k-points): 27 s on 16 vCPUs (Intel Xeon).", "Together these used 54 vCPU-minutes."]}}